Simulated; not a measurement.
{"formula": "TiCoSb", "space_group": "F-43m", "property": "Raman spectrum", "method": {"name": "harmonic modes at Γ, from force constants, Born charges and Raman tensors by perturbation theory in r²SCAN, with Placzek's formula for a powder's areas at 532 nm and 300 K, off resonance", "program": "The DFT code, with our own scripts for the modes, their symmetries and their areas", "known_error": "In our tests on 40 insulators, half of 110 measured Raman lines were met within 1.4%, and nine in ten within 7%; the line of largest area was the one that is measured strongest in 8 of 10 crystals (whose spectra we took from memory), and no efficiency was set against a measured one."}, "notes": ["Strongest means of largest area. Widths aren't calculated, and a narrow line may stand taller.", "The values leave out spin–orbit coupling.", "The remaining notes are on the crystal's structure and ground state.", "The gap in r²SCAN is typically 20 to 30% too narrow, by our tests."], "caution": "Some of these results are doubtful; see the notes after them.", "values": {"lines_allowed_by_symmetry": 2, "strongest_line_cm-1": 261, "strongest_line_percent_of_area": 72, "strongest_line_efficiency_1e-9_per_cm_per_sr": 7100, "total_efficiency_1e-9_per_cm_per_sr": 9800, "lines": [{"frequency_cm-1": 237, "symmetry": "T2", "area_percent_of_strongest": 39, "kinetic_energy_and_motion": "Sb 45%, Ti 36%, Co 18%"}, {"frequency_cm-1": 261, "symmetry": "T2", "area_percent_of_strongest": 100, "kinetic_energy_and_motion": "Co 56%, Ti 43%"}], "optical_modes_by_where_symmetry_allows_them": {"Raman and infrared": "2T2"}, "mean_electronic_permittivity": 18.44}, "structure": {"cell": {"a": 5.853}, "sites": [["Ti", "4a", 0, 0, 0], ["Co", "4c", 0.25, 0.25, 0.25], ["Sb", "4b", 0.5, 0.5, 0.5]], "relaxed_in": "r²SCAN", "starting_structure": "a calculated one from the Materials Project"}, "ground_state": {"method": "r²SCAN", "program": "dft", "energy_above_hull_meV_per_atom": 0, "magnetic_order": "none"}, "notes_on_the_results": {"notes": ["With a least direct gap of only 1.93 eV in r²SCAN, the Raman strengths are rough, and in our test a gap of 1.2 eV gave ZnO the wrong strongest line. They grow fast as a gap narrows, so any error in the gap shows in them, and a laser of 2.33 eV that is near the real gap, or above it, gives other strengths, by resonance.", "Polar modes are given at their transverse frequencies, with only the Raman area that is scattered within about 15 cm⁻¹ of those. Their longitudinal and oblique waves scatter at other frequencies, up to 329 cm⁻¹, and are left out of the lines, the total and the shares.", "A separate calculation of its harmonic spectrum, by frozen waves, found no imaginary mode at its own wavevectors."]}, "run_times": {"this_property": ["r²SCAN DFPT Γ-point phonons, permittivity and Born charges with their ground state (3 atoms, 7×7×7 k-mesh, further k-points of its own for the field's response): 8 s on 4 vCPUs (AMD EPYC).", "r²SCAN DFPT Raman tensors and χ⁽²⁾ with their ground state (3 atoms, 6×6×6 k-mesh, further k-points of its own for the field's response): 9 s on 16 vCPUs (AMD EPYC).", "Together these used 2.9 vCPU-minutes."]}}